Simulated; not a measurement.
{"formula": "MgSc2SnO6", "space_group": "R3", "property": "Mössbauer parameters", "of": {"nucleus": "119Sn"}, "method": {"name": "r²SCAN", "program": "dft", "known_error": "In our tests its isomer shifts missed 27 measured ones by 0.12 mm/s on average, and its splittings were typically a quarter off, and too large for tin(II)."}, "notes": ["The parameters are for atoms at rest. Velocities are for the γ ray of 23.87 keV. The splitting has the sign of eQVzz, for the excited level's tabulated quadrupole moment Q of −132 mb (Stone, IAEA, INDC(NDS)-0833, 2021).", "The isomer shift is against CaSnO₃ or SnO₂, from the density at the nucleus by a straight line that is fitted to the measured shifts of 27 sites. How well it ranks similar crystals hasn't been tested.", "Spin–orbit coupling is left out, which can move the gradients at and beside Sn. In our tests it moved some heavy elements' by next to nothing, and Bi's in Bi₂Se₃ by over half.", "The remaining notes are on the crystal's structure and ground state.", "The gap in r²SCAN is typically 20 to 30% too narrow, by our tests."], "values": {"sites": {"Sn": {"isomer_shift_mm_per_s": 0.17, "quadrupole_splitting_mm_per_s": -0.19, "Vzz_1e21_V_per_m2": 2.28, "asymmetry": 0, "Vzz_axis": "along c"}}}, "structure": {"cell": {"a": 5.295, "c": 14.203}, "sites": [["Mg", "3a", 0, 0, 0], ["Sc", "3a", 0, 0, 0.2128], ["Sc", "3a", 0, 0, 0.7119], ["Sn", "3a", 0, 0, 0.5037], ["O", "9b", 0.0024, 0.704, 0.6043], ["O", "9b", 0.009, 0.3074, 0.1055]], "relaxed_in": "r²SCAN", "starting_structure": "a calculated one from the Alexandria database"}, "ground_state": {"method": "r²SCAN", "program": "dft", "energy_above_hull_meV_per_atom": 41, "magnetic_order": "none"}, "notes_on_the_results": {"notes": ["By Löwdin's projections, Sn's valence shell holds 0.82 s and 1.53 p electrons, of which the p orbital along the axis of Vzz holds 0.51 electrons, and the two across it 0.51 each on average. These counts move charge from anions to cations, so they compare only between sites with like neighbours, and to about 0.03 electron. In our tests an imbalance of under 0.2 electron followed the gradient poorly. In a few test crystals an s electron was worth about +3.6 mm/s of shift, and a p electron −0.4."]}, "run_times": {"this_property": ["r²SCAN single point with electric field gradients (10 atoms, 7×7×7 k-mesh): 13 s on 4 vCPUs (AMD EPYC).", "r²SCAN single point (10 atoms, 7×7×7 k-mesh): 18 s on 4 vCPUs (AMD EPYC).", "Together these used 2.1 vCPU-minutes."]}}